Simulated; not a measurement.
{"formula": "VNi2Rh5", "space_group": "Fmm2", "property": "relaxed structure and formation energy", "method": {"name": "r²SCAN", "program": "dft", "known_error": "On magnetic metals in our tests, it missed measured formation enthalpies by 0.08 eV per atom and volumes by 2% on average. Its competing phases and elements may have used any of our builds. Put on one zero, their energies agreed within 0.13 meV per atom in nine of ten, but about one magnetic run in fifty ended in another state."}, "notes": ["A learned potential took the relaxation's first steps, and DFT finished it. No distortion of lower symmetry was looked for, except any that an order of spins or orbitals brings, so the crystal may be unstable against one.", "The hull is built from a list of measured and predicted phases of these elements, in the same method. Most of those were relaxed by a learned potential and then loosely by DFT, which in a few left the potential's cell as it was.", "In our tests the cohesive energies of 22 transition metals missed by 0.4 eV per atom on average, and a compound carries its elements' errors in proportion.", "The states at the Fermi level are averaged over about 0.1 eV.", "A label such as Rh1 counts that element's sites, in the structure's order.", "The formation energy is relative to bcc V, ferromagnetic fcc Ni and fcc Rh.", "Our list of phases has no other structure of this formula, so none was compared.", "r²SCAN can give a metal moments that are too large, or that the real one lacks, and can choose the wrong order."], "structure": {"cell": {"a": 5.376, "b": 8.473, "c": 9.154}, "sites": [["V", "4a", 0, 0, 0], ["Ni", "8c", 0, 0.2502, 0.1632], ["Rh", "4a", 0, 0, 0.496], ["Rh", "8b", 0.25, 0.25, 0.4145], ["Rh", "8d", 0.2492, 0, 0.2382]], "relaxed_in": "r²SCAN", "before_relaxation": {"source": "a calculated one from the Alexandria database", "space_group": "Fmm2", "cell": {"a": 5.418, "b": 8.541, "c": 9.245}, "sites": [["V", "4a", 0, 0, 0], ["Ni", "8c", 0, 0.2494, 0.1602], ["Rh", "4a", 0, 0, 0.4935], ["Rh", "8b", 0.25, 0.25, 0.4124], ["Rh", "8d", 0.2491, 0, 0.2359]]}}, "values": {"formation_energy_eV_per_atom": -0.138, "energy_above_hull_meV_per_atom": 80, "cohesive_energy_eV_per_atom": 5.29, "band_gap_eV": 0.0, "states_at_fermi_level_per_eV_per_atom": 0.94, "unenhanced_sommerfeld_coefficient_mJ_per_K2_per_mol_of_atoms": 2.22, "density_g_per_cm3": 10.88, "volume_Å3_per_atom": 13.03, "magnetic_order": "ferrimagnetic", "kind_of_order_is_decided_in_this_method": true, "net_moment_μB_per_formula_unit": 3.09, "dimensions_of_bonding": 3, "is_polar": true, "nearest_neighbours_Å": {"V–Rh": 2.56, "Rh–Rh": 2.59, "V–Ni": 2.59}, "neighbours": {"V": "10 Rh at 2.56 to 2.75 Å and 2 Ni at 2.59 Å [anticuboctahedron]", "Ni": "1 V at 2.59 Å, 9 Rh at 2.60 to 2.66 Å and 2 Ni at 2.69 Å [anticuboctahedron]", "Rh1": "8 Rh (2 at 2.59, 4 at 2.62 and 2 at 2.71 Å), 2 Ni at 2.61 Å and 2 V at 2.69 Å [anticuboctahedron]", "Rh2": "6 Rh (2 at 2.62, 2 at 2.66 and 2 at 2.69 Å), 2 V at 2.63 Å and 4 Ni (2 at 2.64 and 2 at 2.66 Å) [anticuboctahedron]", "Rh3": "2 V at 2.56 and 2.75 Å, 6 Rh at 2.59 to 2.71 Å and 4 Ni at 2.60 Å [anticuboctahedron]"}, "lowest_mixture_of_other_formulas": [{"formula": "VRh5", "space_group": "Cmmm", "share_of_atoms": 0.75, "formation_energy_eV_per_atom": -0.291, "structure_is_from": "OQMD"}, {"formula": "Ni", "share_of_atoms": 0.25}], "energy_above_that_mixture_meV_per_atom": 80}, "run_times": {"relaxation_and_ground_state": ["The learned potential PET-OMat, first guess at the structure, which DFT may not use (8 atoms): 11 s on 4 vCPUs (Intel Xeon).", "r²SCAN single point, 3 runs (8 atoms, spin-polarised): from 2.1 min (8×8×8 k-mesh, light settings) to 4.7 min (105 k-points) on 4 vCPUs (Intel Xeon), summing to 9.3 min.", "r²SCAN single point, 4 runs (8 atoms, 8×8×8 k-mesh, spin-polarised, light settings): 23 s to 1.8 min each on 16 vCPUs, summing to 3.9 min.", "r²SCAN relaxation (8 atoms, 360 k-points, spin-polarised, 5 steps): 18 s on 16 vCPUs (AMD EPYC).", "r²SCAN single point, 15 runs (8 atoms, 8×8×8 k-mesh, light settings): from 28 s to 68 s (spin-polarised) on 4 vCPUs (Intel Xeon), summing to 11 min.", "r²SCAN single point, 42 runs (spin-polarised): from 10 s (16 atoms, 256 k-points, light settings) to 77 s (8 atoms, 8×8×8 k-mesh, light settings) on 16 vCPUs, summing to 19 min.", "r²SCAN single point, with its SCF unconverged (8 atoms, 8×8×8 k-mesh, spin-polarised, light settings): 6.3 min on 4 vCPUs (Intel Xeon).", "r²SCAN single point with band energies (8 atoms, 864 k-points, bands at 367 k-points, spin-polarised): 52 s on 16 vCPUs (Intel Xeon).", "Together these used 8.1 vCPU-hours."]}}